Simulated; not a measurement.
{"formula": "PdPt3Zn7", "space_group": "Cmcm", "property": "relaxed structure and formation energy", "method": {"name": "r²SCAN", "program": "our DFT code", "known_error": "On alloys and other crystals with few anions or none in our tests, it missed measured formation enthalpies by 0.05 eV per atom and volumes by 1.5% on average. Its competing phases and elements may have used any of our builds. Put on one zero, their energies agreed within 0.13 meV per atom in nine of ten, but about one magnetic run in fifty ended in another state."}, "notes": ["A learned potential took the relaxation's first steps, and DFT finished it. No distortion of lower symmetry was looked for, except any that an order of spins or orbitals brings, so the crystal may be unstable against one.", "The values with spin–orbit coupling rest on a further run, with no atom moved. All the others leave it out. In our tests on six compounds, our DFT code and VASP differed by 0.01 eV per atom on average in the coupling's effect on the formation energy.", "The hull is built from a list of measured and predicted phases of these elements, in the same method. Most of those were relaxed by a learned potential and then loosely by DFT, which in a few left the potential's cell as it was.", "In our tests the cohesive energies of 22 transition metals missed by 0.4 eV per atom on average, and a compound carries its elements' errors in proportion.", "The states at the Fermi level are averaged over about 0.1 eV.", "A label such as Pt1 counts that element's sites, in the structure's order.", "The formation energy is relative to fcc Pd (ferromagnetic in r²SCAN, unlike the real metal; the moments lower that metal by about 10 meV per Pd atom), fcc Pt and hcp Zn.", "Our list of phases has no other structure of this formula, so none was compared."], "structure": {"cell": {"a": 2.8, "b": 21.867, "c": 10.659}, "sites": [["Pd", "4c", 0, 0.0896, 0.25], ["Pt", "4c", 0, 0.229, 0.25], ["Pt", "8f", 0, 0.0861, 0.5464], ["Zn", "4c", 0, 0.406, 0.25], ["Zn", "8f", 0, 0.2012, 0.607], ["Zn", "8f", 0, 0.3395, 0.5971], ["Zn", "8f", 0, 0.4861, 0.6171]], "relaxed_in": "r²SCAN", "before_relaxation": {"source": "a calculated one from the Alexandria database", "space_group": "Cmcm", "cell": {"a": 2.828, "b": 21.852, "c": 10.935}, "sites": [["Pd", "4c", 0, 0.0897, 0.25], ["Pt", "4c", 0, 0.2276, 0.25], ["Pt", "8f", 0, 0.0861, 0.5489], ["Zn", "4c", 0, 0.4036, 0.25], ["Zn", "8f", 0, 0.2032, 0.6051], ["Zn", "8f", 0, 0.3401, 0.5955], ["Zn", "8f", 0, 0.4856, 0.6167]]}}, "values": {"formation_energy_eV_per_atom": -0.481, "energy_above_hull_meV_per_atom": 46, "cohesive_energy_eV_per_atom": 3.34, "band_gap_eV": 0.0, "states_at_fermi_level_per_eV_per_atom": 0.26, "unenhanced_sommerfeld_coefficient_mJ_per_K2_per_mol_of_atoms": 0.62, "density_g_per_cm3": 11.7, "volume_Å3_per_atom": 14.84, "magnetic_order": "none", "formation_energy_with_spin_orbit_eV_per_atom": -0.464, "band_gap_with_spin_orbit_eV": 0.0, "states_at_fermi_level_with_spin_orbit_per_eV_per_atom": 0.26, "dimensions_of_bonding": 3, "is_polar": false, "nearest_neighbours_Å": {"Pt–Zn": 2.57, "Zn–Zn": 2.57, "Pd–Zn": 2.59}, "neighbours": {"Pd": "8 Zn (4 at 2.59 and 4 at 2.65 Å), 2 Pd at 2.80 Å and 1 Pt at 3.05 Å", "Pt1": "8 Zn (4 at 2.57 and 4 at 2.62 Å), 2 Pt at 2.80 Å and 1 Pd at 3.05 Å", "Pt2": "9 Zn at 2.59 to 2.74 Å and 2 Pt at 2.80 Å", "Zn1": "4 Pt at 2.59 Å and 8 Zn (2 at 2.75, 2 at 2.80 and 4 at 3.13 Å)", "Zn2": "3 Pt (2 at 2.57 and 1 at 2.60 Å) and 8 Zn at 2.74 to 3.13 Å", "Zn3": "4 Pt (2 at 2.62 and 2 at 2.63 Å), 2 Pd at 2.65 Å and 5 Zn (2 at 2.74, 2 at 2.80 and 1 at 3.03 Å)", "Zn4": "5 Zn at 2.57 to 2.83 Å, 2 Pd at 2.59 Å and 4 Pt (2 at 2.70 and 2 at 2.74 Å)"}, "lowest_mixture_of_other_formulas": [{"formula": "PtZn3", "space_group": "I4/mmm", "share_of_atoms": 0.364, "formation_energy_eV_per_atom": -0.441, "structure_is_from": "the Materials Project"}, {"formula": "PdPtZn2", "space_group": "I4/mmm", "share_of_atoms": 0.364, "formation_energy_eV_per_atom": -0.626, "structure_is_from": "our own calculations"}, {"formula": "PtZn2", "space_group": "Cmcm", "share_of_atoms": 0.273, "formation_energy_eV_per_atom": -0.512, "structure_is_from": "Alexandria"}], "energy_above_that_mixture_meV_per_atom": 46}, "notes_on_the_results": {"notes": ["No lower state came from starting with parallel spins."]}, "run_times": {"relaxation_and_ground_state": ["The learned potential PET-MAD, first guess at the structure, which DFT may not use (22 atoms): 7 s on 4 vCPUs (AMD EPYC).", "Our DFT code, r²SCAN single point (22 atoms, 40 k-points, spin-polarised): 38 s on 4 vCPUs (Intel Xeon).", "Our DFT code, r²SCAN single point, 4 runs (22 atoms): from 10 s (160 k-points, light settings) to 21 s (160 k-points, spin-polarised, light settings) on 16 vCPUs (Intel Xeon), summing to 66 s.", "Our DFT code, r²SCAN relaxation, 2 runs (22 atoms): 28 s (320 k-points, 4 steps) and 34 s (180 k-points, 7 steps) on 16 vCPUs (Intel Xeon).", "Our DFT code, r²SCAN single point with band energies (22 atoms, 180 k-points, bands at 190 k-points): 52 s on 16 vCPUs (Intel Xeon).", "Our DFT code, r²SCAN single point with density of states (22 atoms, 80 k-points, 640-point k-mesh for the density of states): 27 s on 16 vCPUs (Intel Xeon).", "Our DFT code, r²SCAN+SOC single point with density of states (22 atoms, 80 k-points, 640-point k-mesh for the density of states): 1.7 min on 16 vCPUs (Intel Xeon).", "Together these used 86 vCPU-minutes."]}}